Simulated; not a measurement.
{"formula": "Mn6Ge2P", "space_group": "P-62m", "property": "magnetic moments under pressure", "method": {"name": "r²SCAN, from cells of slightly less and more volume with the shape and atoms relaxed, at 0 K", "program": "dft", "known_error": "In our tests of r²SCAN on three strongly magnetic metals, the net moment's fall with pressure was within 12% of the measured one in two of them, but three times too small in YFe₂, and in 29 crystals whose d ln m/d ln V was 1 or more, another meta-GGA found no magnetic order in half, and typically differed by a factor of two in the rest."}, "notes": ["r²SCAN can give V, Cr or Mn moments that are too large, or that the real metal lacks, and may then make it far too soft. In one test, on ten metals in which a third or more of the atoms were of those elements and had at least 1 μB, three bulk moduli were 24 to 43% below the measured ones, and the rest within 18%.", "The remaining notes are on the crystal's structure and ground state.", "r²SCAN can give a metal moments that are too large, or that the real one lacks, and can choose the wrong order.", "r²SCAN's large moments on Mn made several metals' volumes over 5% too large in our tests."], "values": {"log_moment_slope_with_log_volume": 0.57, "hydrostatic_bulk_modulus_GPa": 141}, "structure": {"cell": {"a": 6.392, "c": 3.391}, "sites": [["Mn", "3f", 0.2463, 0, 0], ["Mn", "3g", 0.6064, 0, 0.5], ["Ge", "2c", "1/3", "2/3", 0], ["P", "1b", 0, 0, 0.5]], "relaxed_in": "r²SCAN", "starting_structure": "a guess, made by putting other elements into another crystal's structure, and relaxing or resizing it with learned potentials"}, "ground_state": {"method": "r²SCAN", "program": "dft", "energy_above_hull_meV_per_atom": 0, "magnetic_order": "ferromagnetic"}, "notes_on_the_results": {"notes": ["With 2% less and more volume (steps of 0.02 in ln V), and the shape and atoms relaxed, in the same magnetic order, the pressure changes by +2.96 and −2.67 GPa, which is a bulk modulus of 141 GPa. Each 1% of volume changes a by 0.27% and c by 0.47%.", "The integral of the spin density's size, which is 2.22 μB per atom, changes by −1.14% when squeezed and by +1.15% when stretched, so d ln m/d ln V is 0.57. The net moment changes by −0.124 and +0.127 μB per formula unit."]}, "run_times": {"this_property": ["r²SCAN relaxation in a fixed cell, 7 runs (9 atoms, 960 k-points, spin-polarised): from 20 s (2 steps) to 39 s (3 steps) on 16 vCPUs (AMD EPYC), summing to 2.9 min."]}}